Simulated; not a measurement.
{"formula": "Ti3TaNi12", "space_group": "P4/mmm", "property": "Bader charges", "method": {"name": "r²SCAN, with Bader's analysis of the density", "program": "our DFT code", "known_error": "In our tests on over 100 crystals, our DFT code's and VASP's mean charges of an element differed by 0.01 e in the median, and by about 0.3 e at most, in perchlorates, where our DFT code's match a calculation with all the electrons."}, "notes": ["A Bader charge is not an oxidation state: in a salt it's usually smaller, and in an alloy it also counts how the atoms share the space.", "Our own script averages the atoms' charges, and gives any maximum of the density on a bond between two like atoms of a non-metal or metalloid to those atoms.", "Electrons between the atoms, as in an electride, count as an atom's unless the density has a maximum there.", "The values leave out spin–orbit coupling."], "structure": {"cell": {"a": 3.593, "c": 14.356}, "sites": [["Ti", "1a", 0, 0, 0], ["Ti", "2g", 0, 0, 0.2458], ["Ta", "1b", 0, 0, 0.5], ["Ni", "1c", 0.5, 0.5, 0], ["Ni", "1d", 0.5, 0.5, 0.5], ["Ni", "2h", 0.5, 0.5, 0.2488], ["Ni", "4i", 0, 0.5, 0.1239], ["Ni", "4i", 0, 0.5, 0.3727]], "relaxed_in": "r²SCAN", "starting_structure": "a calculated one from the Alexandria database"}, "values": {"mean_charges_e": {"Ti": 1.47, "Ta": 1.35, "Ni": -0.48}, "mean_basin_volumes_Å3": {"Ti": 8.9, "Ta": 12.3, "Ni": 12.2}}, "ground_state": {"method": "r²SCAN", "program": "our DFT code", "energy_above_hull_meV_per_atom": 56, "magnetic_order": "none"}, "run_times": {"this_property": ["Our DFT code, r²SCAN single point with Bader charges (16 atoms, 1,176 k-points): 46 s on 16 vCPUs (Intel Xeon)."]}}